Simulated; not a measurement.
{"material": "amorphous Si₃₈Al₃₁Hf₃₁ oxide", "family": "amorphous high-κ oxides", "design": {"base": "Hf", "second": "Si", "second_percent": 38, "third": "Al", "third_percent": 31, "fourth": null, "fourth_percent": 0, "nitrogen": 0}, "nominal_atomic_percent": {"Al": 10.9, "Hf": 10.9, "O": 64.85, "Si": 13.36}, "method": "One cell of this glass, which learned potentials quenched from the melt and DFT then relaxed. One cell's values scatter about the glass's. Springs kept the hot anions from pairing. So fast a quench leaves more disorder than a real glass has, and the composition may really crystallise or unmix. VASP then calculated the cells in r²SCAN+rVV10 at one k-point, without spin. A cell counts as relaxed if no force is over 0.15 eV/Å. A learned potential proposes how the ions follow a strain or a field, and directions in which it slides are pinned. That can leave one cell's modulus a fifth too high. The moduli are Voigt's averages, an upper bound. Neighbours are counted within 1.32 times the cation's usual distance to its three nearest anions, and their means are over the cations. The mean bond length averages each kind of bond's median. The formation energy is from the elements' crystals and molecules, whose runs had their own cutoff and k-meshes, with no correction. The electrons' responses are plain r²SCAN's. The spectrum is of independent electrons on a finer mesh, with the empty bands raised by HSE06's shift. Tauc's line is fitted where α is 30,000 to 200,000 per cm, and no gap is given where it ends well below the cells' lowest transitions. The index is at 633 nm, from ε∞ in a finite field, with that spectrum's dispersion.", "check_against_measurements": {"summary": "Against measurements on dense films and bulk glasses of oxides and oxynitrides, this method's mean error, and its root-mean-square error in a change, were: density 1% low and 5% (45 cases); Young's modulus 18% low and 21% (29 cases); index 1% high and 3% (34 cases); dielectric constant κ 3% low and 37% (76 cases); Tauc gap 13% low and 23% (31 cases, and 1 with no value). Over amorphous materials of all sorts, they were 1% high and 2% for 50 bond lengths, and 1% high and 13% for 53 coordination numbers. No formation energy or thermal conductivity was compared.", "properties": {"density": {"bar": "met", "least_change_taken_as_resolved": "12%"}, "Young's modulus": {"bar": "missed, with an error in a change of 21% (23% among films), against a bar of 11% and 64% for predicting no change", "least_change_taken_as_resolved": "26%"}, "refractive index": {"bar": "missed, with an error in a change of 4.1% among films, against a bar of 3.5% and 19% for predicting no change", "least_change_taken_as_resolved": "7%"}, "dielectric constant κ": {"bar": "missed, with an error in a change of 37% (45% among films), against a bar of 15% and 90% for predicting no change", "least_change_taken_as_resolved": "57%"}, "Tauc gap": {"bar": "missed, with an error in a change of 23%, against a bar of 9% and 39% for predicting no change", "least_change_taken_as_resolved": "26%"}, "mean bond length": {"bar": "missed, with an error in a change of 2.7% among films, against a bar of 2% and 22% for predicting no change", "least_change_taken_as_resolved": "4%"}, "mean coordination number": {"bar": "missed, with an error in a change of 13% (15% among films), against a bar of 10% and 69% for predicting no change", "least_change_taken_as_resolved": "17%"}}}, "atoms_in_the_cell": {"Al": 10, "Hf": 11, "O": 63, "Si": 13}, "density_g_per_cm3": 4.767, "youngs_modulus_gpa": 85.298, "mean_coordination": 4.824, "mean_bond_length_angstrom": 1.859, "formation_energy_ev_per_atom": -3.248, "static_dielectric_constant": 8.661, "refractive_index": 1.718, "tauc_gap_ev": 5.954, "bulk_modulus_gpa": 61.115, "shear_modulus_gpa": 33.651, "electronic_dielectric_constant": 2.895, "hse06_gap_between_levels_at_gamma_ev": 5.667, "failures": [], "structure_from_the_learned_potential": {"cubic_cell_side_angstrom": 10.812, "positions_angstrom": {"Al": [[8.798, 4.258, 0.16], [1.685, 3.019, 7.988], [7.619, 10.123, 6.75], [4.347, 8.162, 1.066], [0.84, 0.597, 3.265], [5.208, 6.232, 3.286], [4.25, 3.325, 9.193], [0.038, 2.775, 1.394], [8.457, 7.195, 8.008], [0.717, 5.775, 6.144]], "Hf": [[6.078, 5.531, 7.38], [0.974, 7.936, 8.303], [9.277, 9.179, 2.5], [7.535, 4.651, 2.855], [9.951, 1.957, 6.234], [8.462, 7.051, 5.016], [6.086, 2.144, 0.622], [6.118, 5.75, 10.658], [3.572, 7.775, 5.935], [1.751, 10.094, 0.702], [10.54, 5.682, 3.212]], "O": [[9.386, 9.02, 4.66], [3.818, 9.701, 5.689], [1.119, 4.659, 4.713], [1.344, 2.262, 3.6], [1.625, 3.479, 1.332], [9.372, 3.596, 7.203], [8.023, 8.395, 6.757], [7.068, 3.768, 10.592], [1.95, 6.842, 6.734], [0.839, 1.067, 0.21], [9.0, 9.063, 0.554], [0.297, 9.879, 2.322], [9.517, 8.317, 8.896], [7.76, 5.61, 1.074], [6.818, 6.612, 3.959], [4.685, 0.605, 3.942], [5.237, 6.739, 1.545], [4.393, 3.552, 0.303], [9.534, 0.178, 9.605], [5.083, 4.886, 9.036], [5.298, 1.927, 9.304], [7.134, 6.517, 9.097], [4.816, 1.332, 6.323], [6.766, 0.497, 10.588], [3.445, 3.07, 7.552], [2.454, 3.417, 9.653], [4.622, 9.482, 2.117], [0.865, 4.563, 7.66], [0.403, 9.082, 6.741], [1.151, 2.51, 6.187], [5.079, 7.073, 6.881], [7.27, 0.513, 7.959], [2.922, 8.622, 8.282], [5.583, 3.919, 6.323], [7.885, 5.96, 6.701], [9.54, 4.954, 9.562], [3.909, 6.904, 4.226], [0.595, 9.315, 10.032], [8.853, 4.996, 4.276], [5.617, 4.534, 2.987], [8.141, 10.782, 2.918], [4.783, 8.013, 10.173], [0.772, 6.416, 1.742], [8.861, 2.062, 4.604], [3.4, 3.25, 4.978], [10.176, 6.348, 7.525], [4.614, 1.283, 1.525], [0.362, 1.881, 8.461], [2.475, 0.141, 2.48], [9.216, 7.209, 2.915], [3.32, 10.204, 10.361], [1.151, 6.72, 9.872], [9.765, 4.207, 1.816], [7.554, 2.514, 2.299], [9.287, 0.04, 6.548], [2.935, 5.56, 0.498], [5.19, 10.095, 8.6], [2.536, 8.085, 0.973], [10.575, 6.698, 4.994], [0.292, 0.218, 4.899], [6.432, 10.209, 5.517], [10.137, 1.511, 2.427], [9.795, 2.64, 10.696]], "Si": [[10.082, 4.767, 8.097], [2.788, 3.952, 0.377], [4.963, 10.804, 5.401], [1.805, 3.159, 4.8], [10.527, 1.417, 9.878], [6.148, 0.525, 9.075], [10.317, 9.851, 5.692], [8.608, 1.491, 3.088], [9.747, 9.433, 10.019], [4.144, 0.143, 2.523], [4.049, 9.194, 9.303], [4.384, 2.87, 6.203], [1.767, 6.688, 0.532]]}}, "structure_relaxed_by_dft": {"cubic_cell_side_angstrom": 10.79, "positions_angstrom": {"Al": [[8.767, 4.265, 0.161], [1.683, 3.003, 7.966], [7.607, 10.101, 6.744], [4.342, 8.155, 1.074], [0.822, 0.593, 3.244], [5.18, 6.196, 3.29], [4.243, 3.325, 9.172], [0.028, 2.77, 1.396], [8.447, 7.175, 7.995], [0.721, 5.761, 6.132]], "Hf": [[6.078, 5.527, 7.375], [0.968, 7.912, 8.284], [9.243, 9.136, 2.49], [7.521, 4.665, 2.857], [9.931, 1.935, 6.228], [8.456, 7.023, 5.013], [6.068, 2.165, 0.637], [6.09, 5.765, 10.642], [3.559, 7.772, 5.945], [1.76, 10.082, 0.702], [10.537, 5.658, 3.219]], "O": [[9.376, 8.989, 4.639], [3.812, 9.697, 5.681], [1.127, 4.648, 4.708], [1.318, 2.266, 3.567], [1.603, 3.501, 1.331], [9.348, 3.574, 7.2], [8.012, 8.374, 6.745], [7.047, 3.774, 10.563], [1.958, 6.81, 6.737], [0.83, 1.083, 0.23], [8.956, 9.007, 0.543], [0.275, 9.854, 2.297], [9.516, 8.299, 8.863], [7.735, 5.615, 1.061], [6.806, 6.551, 3.949], [4.689, 0.625, 3.936], [5.224, 6.733, 1.56], [4.389, 3.556, 0.297], [9.505, 0.175, 9.608], [5.072, 4.886, 9.02], [5.282, 1.927, 9.279], [7.124, 6.514, 9.079], [4.829, 1.334, 6.323], [6.749, 0.512, 10.582], [3.436, 3.073, 7.532], [2.444, 3.405, 9.633], [4.622, 9.486, 2.103], [0.863, 4.546, 7.645], [0.432, 9.056, 6.709], [1.148, 2.496, 6.167], [5.089, 7.071, 6.867], [7.275, 0.532, 7.942], [2.927, 8.607, 8.247], [5.575, 3.927, 6.304], [7.893, 5.929, 6.696], [9.515, 4.963, 9.544], [3.895, 6.885, 4.236], [0.594, 9.296, 10.031], [8.859, 4.974, 4.282], [5.593, 4.505, 2.951], [8.111, 10.739, 2.925], [4.772, 7.988, 10.156], [0.772, 6.414, 1.742], [8.831, 2.047, 4.603], [3.398, 3.225, 4.952], [10.171, 6.342, 7.507], [4.569, 1.308, 1.513], [0.363, 1.862, 8.442], [2.462, 0.129, 2.497], [9.183, 7.162, 2.91], [3.32, 10.19, 10.326], [1.143, 6.702, 9.851], [9.725, 4.202, 1.818], [7.529, 2.505, 2.294], [9.274, 0.02, 6.538], [2.945, 5.559, 0.487], [5.213, 10.064, 8.579], [2.534, 8.082, 0.964], [10.564, 6.693, 4.987], [0.29, 0.224, 4.886], [6.436, 10.19, 5.498], [10.095, 1.504, 2.417], [9.762, 2.648, 10.67]], "Si": [[10.059, 4.758, 8.08], [2.782, 3.948, 0.378], [4.967, 10.79, 5.392], [1.801, 3.142, 4.778], [10.498, 1.419, 9.866], [6.146, 0.537, 9.059], [10.305, 9.821, 5.672], [8.571, 1.475, 3.086], [9.724, 9.403, 10.004], [4.133, 0.164, 2.522], [4.054, 9.176, 9.271], [4.383, 2.865, 6.187], [1.768, 6.679, 0.531]]}}, "run_times": ["melt and quench on the learned potential PET-MAD-S 1.6 (with VASP's single points, to correct its pressure), 6 runs (97 to 102 atoms): 5,695 to 6,499 s each on 4 vCPUs (AMD EPYC).", "r²SCAN+rVV10 relaxation in VASP, 6 runs (97 to 102 atoms): 207 to 521 s each on 16 vCPUs (AMD EPYC, Intel Xeon).", "r²SCAN response to a field in VASP, 4 runs (97 to 102 atoms): 1,545 to 1,936 s each on 16 vCPUs (AMD EPYC).", "r²SCAN+rVV10 force constants in VASP, 4 runs (97 to 102 atoms): 417 to 661 s each on 16 vCPUs (AMD EPYC, Intel Xeon).", "r²SCAN+rVV10 elastic constants in VASP, 5 runs (97 to 102 atoms): 753 to 1,512 s each on 16 vCPUs (AMD EPYC, Intel Xeon).", "HSE06 levels in VASP, 4 runs (97 to 102 atoms): 109 to 241 s each on 16 vCPUs (AMD EPYC, Intel Xeon).", "r²SCAN optical spectrum in VASP, 4 runs (97 to 102 atoms): 536 to 916 s each on 16 vCPUs (AMD EPYC).", "r²SCAN+rVV10 elastic constants in VASP, with no result: 1,730 s on 16 vCPUs (AMD EPYC)."]}